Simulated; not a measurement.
{"material": "A free film of polar orthorhombic (Pca2₁) HfO2 with (111) faces, 2 layers of cations thick, at its crystal's own lattice, with 4 × (O replaced by 2 F) on each face of the cell", "series": ["A free film of polar orthorhombic (Pca2₁) HfO2 with (111) faces, 2 layers of cations thick, at its crystal's own lattice, with both faces ended alike. What changes is the ending.", "A free film of polar orthorhombic (Pca2₁) HfO2 with (111) faces, at its crystal's own lattice, with 4 × (O replaced by 2 F) on each face of the cell. What changes is the thickness.", "A free film of HfO2 with faces that come from the fluorite cube's {111}, 2 layers of cations thick, at its crystal's own lattice, with 4 × (O replaced by 2 F) on each face of the cell. What changes is the phase and its face.", "A free film of a compound in the phase polar orthorhombic (Pca2₁) with (111) faces, 2 layers of cations thick, at its crystal's own lattice, with 4 × (O replaced by 2 F) on each face of the cell. What changes is the compound."], "method": "Plane-wave PAW DFT in VASP 6.6.1, with static nuclei and a 600 eV cutoff, on a neutral periodic film of Hf8F16O8 with 14 Å of vacuum and a dipole correction. It was cut from the crystal's r²SCAN+rVV10 structure (indexed on a cell of 5.225, 5.015 and 5.038 Å at 90.0°, 90.0° and 90.0°), with a face of 7.108 × 7.242 Å at 60.8°. Energies are on a 1×2 k-mesh that is shifted off Γ. Levels are on a 2×2 one with Γ, which can miss a band's edge, and so are HSE06's energies, as differences from r²SCAN+rVV10's. One-shot HSE06 is HSE06's energy and levels on r²SCAN+rVV10's orbitals, without self-consistency. There is no vibrational energy, substrate or electrode. The learned potential PET-MAD, with an electrostatic term of ours, relaxed 1705 arrangements of a face on 1 cut of the crystal, with the inside held, and then 83 whole films. It also relaxed 17 starts made from the forms that like films take at another thickness or strain, in a smaller cell or in a like compound. This film comes from such a start. With steps from PET-MAD, r²SCAN+rVV10 relaxed 11 structures, and this is the lowest that keeps the phase. The others ended +0.06, +0.07, +0.23, +0.35, +0.57, +0.77, +0.78, +0.87, +1.77 and +1.88 eV from it. No larger cell was searched, and no other phase unless this film or a like one fell into it. Every atom was free, with no symmetry. The other functionals' values are single points on that structure and on its crystal's. By our own marks, a film keeps its phase if at most a twentieth of its middle layers' bonds break, as few are new, and as vectors they lie within 0.35 Å of the crystal's on average. A bond that moves by over 1.2 Å counts as broken.", "known_errors": ["We have no measured energy for this sort of ending.", "The crystals' ionisation energies in HSE06, one-shot or self-consistent, against 9 from photoemission on oxides and GaN: 7% off on average (our mark is 10%), and 3 are too large in size; the changes between them are 71% off (mark 50%), and 24 of 27 go the right way. This missed our marks.", "A search with twice the effort, from another seed, found a lower form, by over 0.02 J/m², in 3 of 34 films with an ending or moved ions that keep their phase. The largest gain was 0.09 J/m², or 8% of their mean surface energy.", "The records give the forms so found, but a film with no such start may have missed as much.", "In PBEsol, Quantum ESPRESSO's energies for each area differ from VASP's by 1.1% on average, in 82 of our bare films.", "On average over the 348 of our bare HfO2 films that had both, one-shot HSE06 differs from self-consistent HSE06 by 0.3% in the energy for each area, +0.05 eV (+0.6%) in the ionisation energy and +0.13 eV (+2.5%) in the gap.", "Another code, our DFT code, with its own PAW files, puts the polar, antipolar and tetragonal crystals' r²SCAN+rVV10 energies over the monoclinic's within 2.1 meV per cation of VASP's, and within 3.5%."], "doubts": ["Some of these results are doubtful; see the notes after them."], "thickness_at_the_crystal's_density_nm": 0.59, "r²SCAN+rVV10_phase": "Of the 20 bonds that its middle has as cut, it has broken 0, and it has made 0 new. As vectors they lie 0.32 Å from the crystal's. The coordination there is 6.0. So it keeps its phase.", "energies": {"about": "The film's energy over that of its crystal and the gases, for the area of its two faces, so it's their mean. The cell takes up 16 HF and gives off 8 H2O, as free molecules at 0 K.", "excess_energy_J_per_m2": {"r²SCAN+rVV10": -1.039, "r²SCAN": -1.224, "PBEsol": -0.994, "LDA": -1.089, "one-shot HSE06": -1.118, "HSE06": -1.124}, "the_compound's_usual_phase": "monoclinic (P2₁/c)", "the_film's_energy_over_that_phase's_crystal_and_the_gases_meV_per_cation": {"r²SCAN+rVV10": -683.2, "r²SCAN": -796.4, "PBEsol": -636.7, "LDA": -714.9, "one-shot HSE06": -711.8, "HSE06": -715.4}, "its_own_crystal's_part_of_that_meV_per_cation": {"r²SCAN+rVV10": 44.8, "r²SCAN": 61.7, "PBEsol": 60.0, "LDA": 48.6, "one-shot HSE06": 71.9, "HSE06": 72.4}, "coverage": "8.91 × (O replaced by 2 F) per nm²", "energy_of_the_change_from_the_bare_film_eV": {"for": "each (O replaced by 2 F)", "r²SCAN+rVV10": -1.852, "r²SCAN": -1.813, "PBEsol": -1.596, "LDA": -1.833, "one-shot HSE06": -1.645, "HSE06": -1.646, "methods_agree_on_the_sign": "yes"}}, "r²SCAN+rVV10_stress": {"about": "The film's stress beyond its crystal's, as the mean of its two faces. It's positive where a face would shrink, and x is along the cell's first axis.", "excess_stress_N_per_m": {"xx": -1.9, "yy": -1.32, "xy": 0.5}}, "r²SCAN+rVV10_polarisation": {"the_crystal's_bound_charge_by_formal_charges": "0.91 e on each face of the cell (33 μC/cm²), positive on the bottom", "cations'_mean_shift_against_the_anions_along_x_y_and_the_normal_A": {"in_the_crystal": [0.204, -0.114, -0.168], "in_the_film's_middle": [0.08, 0.065, -0.094]}, "about_that_shift": "The film's is only rough, and can be about 0.1 Å off. It's taken from the anions that are bonded to its middle cations, so it weighs them unevenly and takes in the next layers too."}, "levels_eV": {"the_top's_vacuum_over_the_bottom's": {"r²SCAN+rVV10": 0.26, "r²SCAN": 0.27, "PBEsol": 0.24, "LDA": 0.24, "HSE06": 0.28}, "about_the_edges": "Against the vacuum beside each face. The film's own edges are its last filled and first empty levels, wherever in the film they lie. The crystal's edges are those of the bulk, placed by the mean potential at the middle layers' cations, so they leave out surface states and confinement.", "the_film's_own_edges": {"r²SCAN+rVV10": {"top": {"ionisation_energy": 9.61, "electron_affinity": 3.72}, "bottom": {"ionisation_energy": 9.35, "electron_affinity": 3.45}, "gap": 5.9}, "one-shot HSE06": {"top": {"ionisation_energy": 10.39, "electron_affinity": 3.17}, "bottom": {"ionisation_energy": 10.12, "electron_affinity": 2.9}, "gap": 7.22}, "HSE06": {"top": {"ionisation_energy": 10.51, "electron_affinity": 3.39}, "bottom": {"ionisation_energy": 10.23, "electron_affinity": 3.11}, "gap": 7.12}}, "the_crystal's_edges": {"r²SCAN+rVV10": {"top": {"ionisation_energy": 9.2, "electron_affinity": 4.23}, "bottom": {"ionisation_energy": 8.94, "electron_affinity": 3.96}, "gap": 4.98}, "one-shot HSE06": {"top": {"ionisation_energy": 9.96, "electron_affinity": 3.73}, "bottom": {"ionisation_energy": 9.69, "electron_affinity": 3.46}, "gap": 6.23}, "HSE06": {"top": {"ionisation_energy": 10.09, "electron_affinity": 3.95}, "bottom": {"ionisation_energy": 9.81, "electron_affinity": 3.67}, "gap": 6.14}}, "change_in_the_crystal's_ionisation_energy_from_the_bare_film_as_the_faces'_mean": {"r²SCAN+rVV10": 1.74, "one-shot HSE06": 1.74, "HSE06": 1.9, "methods_agree_on_the_sign": "yes"}}, "r²SCAN+rVV10_structure": {"about": "Coordinations are Hoppe's effective ones, with their weighted bond lengths. An anion's charge is Bader's, with its hydrogens'. A face's anions are those down to 1.2 Å under its outer layer of cations.", "space_group_within_0.05_A": "P1", "its_cut_leaves_two_like_faces": false, "the_crystal": {"coordination": 6.8, "bond_A": 2.131, "bader_charge_e": 2.67, "anions": ["4 O on 3 cations at 2.10 Å, -1.32 e", "4 O on 4 cations at 2.17 Å, -1.34 e"]}, "layers_of_cations_from_the_top": {"coordination": [6.1, 6.0], "bond_A": [2.051, 2.057], "bader_charge_e": [2.74, 2.73]}, "each_face's_anions_and_any_foreign_ones_inside": {"top": ["2 F on 1 cation at 1.89 Å, -0.66 e", "6 F on 2 cations at 2.13 Å, -0.73 e", "3 O on 3 cations at 2.05 Å, -1.27 e", "1 O on 4 cations at 2.25 Å, -1.36 e"], "bottom": ["2 F on 1 cation at 1.89 Å, -0.66 e", "5 F on 2 cations at 2.12 Å, -0.74 e", "1 F on 3 cations at 2.28 Å, -0.77 e", "2 O on 3 cations at 2.07 Å, -1.29 e", "1 O on 4 cations at 2.18 Å, -1.32 e"]}, "cell_A": [[7.108, 0.0, 0.0], [3.538, 6.319, 0.0], [0.0, 0.0, 23.3]], "fractional_positions": {"F": "0.9063 0.8497 0.6994; 0.6668 0.6826 0.6711; 0.0352 0.2471 0.6656; 0.6658 0.2167 0.6394; 0.4800 0.9910 0.6004; 0.0302 0.9397 0.5956; 0.4666 0.5742 0.5861; 0.2751 0.3147 0.5430; 0.1097 0.2399 0.4601; 0.9178 0.0229 0.4232; 0.4106 0.6797 0.4085; 0.9714 0.5908 0.4059; 0.7681 0.3830 0.3721; 0.7711 0.9179 0.3334; 0.4020 0.3636 0.3237; 0.5641 0.7155 0.3006", "Hf": "0.7800 0.8886 0.6256; 0.7841 0.4217 0.6235; 0.9955 0.0228 0.5070; 0.9816 0.5302 0.5014; 0.4665 0.5773 0.4988; 0.4745 0.0503 0.4960; 0.6190 0.1986 0.3770; 0.6651 0.7142 0.3757", "O": "0.9054 0.6011 0.5858; 0.8235 0.3327 0.5366; 0.7567 0.9628 0.5302; 0.3088 0.9040 0.5152; 0.1441 0.6850 0.4954; 0.6735 0.6861 0.4746; 0.5179 0.3071 0.4581; 0.5006 0.0104 0.4088"}}, "notes_on_the_results": {"doubts": ["By formal charges, the crystal's polarisation and any moved ions leave over 11 μC/cm² on each face. So its energy and stress include those of the field and the changed polarisation throughout it, and aren't its faces' own.", "It was cut through a plane of cations, which left at least one face grooved or stepped, with its outer plane only partly filled. Its layers here are equal groups of cations in order of their heights as cut, and one may span two planes. It's so thin that our marks say little about its phase.", "It lies on another cut of the crystal than the one that breaks the fewest bonds, on which it ended higher or left its phase. Like films may lie on either cut, and a difference between them can be mainly due to that.", "The bare film that its change counts from lies on another cut of the crystal, so that change includes rearranging the film from one cut to the other.", "Its polar shift is only rough, and can be off by up to 40% of the crystal's. It's taken from its middle cations' bonded anions alone, as the film is too thin or too rearranged for their whole cages."]}, "run_times": ["a crystal's r²SCAN+rVV10 relaxation in VASP, with steps from PET-MAD, 6 runs (12 atoms): 264 to 519 s each on 8 vCPUs (AMD EPYC).", "a search of the faces with the learned potential PET-MAD, 5 runs (24 to 32 atoms): 103 to 783 s each on 16 vCPUs (AMD EPYC, Intel Xeon).", "a film's r²SCAN+rVV10 relaxation in VASP, with steps from PET-MAD (24 atoms): 348 s on 8 vCPUs (Intel Xeon).", "a film's r²SCAN+rVV10 relaxation in VASP, with steps from PET-MAD, 11 runs (32 atoms): 373 to 849 s each on 16 vCPUs (AMD EPYC, Intel Xeon).", "relaxations with the learned potential PET-MAD, 6 runs (24 to 32 atoms): 26 to 85 s each on 8 vCPUs (AMD EPYC, Intel Xeon).", "a film's single points in VASP, in r²SCAN+rVV10, r²SCAN, PBEsol and the LDA, with Bader's charges by critic2 (32 atoms): 339 s on 16 vCPUs (Intel Xeon).", "a film's one-shot HSE06 single point in VASP, after one in r²SCAN+rVV10, 2 runs (24 to 32 atoms): 228 to 311 s each on 16 vCPUs (AMD EPYC, Intel Xeon).", "a film's HSE06 single point in VASP, after one in r²SCAN+rVV10 (32 atoms): 2,383 s on 32 vCPUs (AMD EPYC).", "a crystal's single points in VASP, in r²SCAN+rVV10, r²SCAN, PBEsol and the LDA, with Bader's charges by critic2, 2 runs (12 atoms): 207 to 257 s each on 8 vCPUs (AMD EPYC).", "a crystal's one-shot HSE06 single point in VASP, after one in r²SCAN+rVV10, 3 runs (12 atoms): 124 to 188 s each on 8 vCPUs (AMD EPYC).", "a crystal's HSE06 single point in VASP, after one in r²SCAN+rVV10, 3 runs (12 atoms): 583 to 1,121 s each on 32 vCPUs (AMD EPYC).", "a crystal's r²SCAN+rVV10 relaxation in VASP, with steps from PET-MAD, 3 runs (12 to 24 atoms): 415 to 482 s each on 16 vCPUs (AMD EPYC).", "a crystal's single points in VASP, in r²SCAN+rVV10, r²SCAN, PBEsol and the LDA, with Bader's charges by critic2 (12 atoms): 176 s on 16 vCPUs (AMD EPYC).", "a film's single points in VASP, in r²SCAN+rVV10, r²SCAN, PBEsol and the LDA, with Bader's charges by critic2 (24 atoms): 593 s on 8 vCPUs (AMD EPYC).", "a film's HSE06 single point in VASP, after one in r²SCAN+rVV10 (24 atoms): 1,163 s on 16 vCPUs (AMD EPYC).", "a molecule's r²SCAN+rVV10 relaxation in VASP, and its single points in the other functionals, 2 runs (2 to 3 atoms): 457 to 496 s each on 16 vCPUs (AMD EPYC)."]}